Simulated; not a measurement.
{"formula": "Hf2ZrS", "space_group": "Cmcm", "property": "relaxed structure and formation energy", "method": {"name": "r²SCAN", "program": "dft", "known_error": "On compounds other than oxides and halides in our tests, it missed measured formation enthalpies by 0.06 eV per atom and volumes by 1.6% on average. Its competing phases and elements may have used any of our builds. Put on one zero, their energies agreed within 0.13 meV per atom in nine of ten, but about one magnetic run in fifty ended in another state."}, "notes": ["A learned potential took the relaxation's first steps, and DFT finished it. No distortion of lower symmetry was looked for, except any that an order of spins or orbitals brings, so the crystal may be unstable against one.", "The values with spin–orbit coupling rest on a further run, with no atom moved. All the others leave it out.", "The hull is built from a list of measured and predicted phases of these elements, in the same method. Most of those were relaxed by a learned potential and then loosely by DFT, which in a few left the potential's cell as it was.", "In our tests the cohesive energies of 22 transition metals missed by 0.4 eV per atom on average, and a compound carries its elements' errors in proportion.", "The states at the Fermi level are averaged over about 0.1 eV.", "The formation energy is relative to hcp Hf, ω-Zr (lower in r²SCAN than its usual form) and orthorhombic S₈.", "Our list of phases has no other structure of this formula, so none was compared."], "values": {"formation_energy_eV_per_atom": -0.835, "energy_above_hull_meV_per_atom": 94, "cohesive_energy_eV_per_atom": 6.18, "band_gap_eV": 0.0, "states_at_fermi_level_per_eV_per_atom": 0.46, "unenhanced_sommerfeld_coefficient_mJ_per_K2_per_mol_of_atoms": 1.09, "density_g_per_cm3": 10.49, "volume_Å3_per_atom": 19.0, "magnetic_order": "none", "formation_energy_with_spin_orbit_eV_per_atom": -0.835, "band_gap_with_spin_orbit_eV": 0.0, "states_at_fermi_level_with_spin_orbit_per_eV_per_atom": 0.47, "dimensions_of_bonding": 3, "is_polar": false, "nearest_neighbours_Å": {"Hf–S": 2.64, "Zr–S": 2.8}, "neighbours": {"Hf": "3 S (2 at 2.64 and 1 at 2.83 Å), 6 Hf (3 at 2.90 to 2.99 and 3 at 3.43 to 3.59 Å) and 5 Zr (2 at 3.16, 2 at 3.19 and 1 at 3.50 Å)", "Zr": "3 S (2 at 2.80 and 1 at 2.90 Å), 10 Hf (4 at 3.16, 4 at 3.19 and 2 at 3.50 Å) and 2 Zr at 3.59 Å", "S": "6 Hf (4 at 2.64 and 2 at 2.83 Å) and 3 Zr (2 at 2.80 and 1 at 2.90 Å)"}, "lowest_mixture_of_other_formulas": [{"formula": "ZrS", "space_group": "P-6m2", "share_of_atoms": 0.5, "formation_energy_eV_per_atom": -1.859, "structure_is_by_analogy": true}, {"formula": "Hf", "share_of_atoms": 0.5}], "energy_above_that_mixture_meV_per_atom": 94}, "structure": {"cell": {"a": 3.586, "b": 10.111, "c": 8.385}, "sites": [["Hf", "8f", 0, 0.1381, 0.0457], ["Zr", "4c", 0, 0.4402, 0.25], ["S", "4c", 0, 0.7272, 0.25]], "relaxed_in": "r²SCAN", "before_relaxation": {"source": "a calculated one from the Alexandria database", "space_group": "Cmcm", "cell": {"a": 3.602, "b": 10.17, "c": 8.374}, "sites": [["Hf", "8f", 0, 0.1383, 0.0468], ["Zr", "4c", 0, 0.4406, 0.25], ["S", "4c", 0, 0.7289, 0.25]]}}, "notes_on_the_results": {"notes": ["Through its 3 S, Hf shares edges with 3 Hf and 1 Zr, and corners with 9 Hf (Hf–S–Hf 86 to 140°) and 7 Zr. Through its 3 S, Zr shares edges with 2 Hf, and corners with 14 Hf and 6 Zr (Zr–S–Zr 80 to 140°).", "No lower state came from starting with parallel or opposed spins."]}, "run_times": {"relaxation_and_ground_state": ["The learned potential PET-MAD, first guess at the structure, which DFT may not use (8 atoms): 11 s on 4 vCPUs (Intel Xeon).", "r²SCAN single point, 8 runs (8 atoms): from 15 s (300 k-points, light settings) to 46 s (600 k-points) on 4 vCPUs (Intel Xeon), summing to 3.7 min.", "r²SCAN single point, 4 runs (16 atoms, spin-polarised, light settings): from 13 s (150 k-points) to 30 s (120 k-points) on 16 vCPUs, summing to 98 s.", "r²SCAN relaxation, 2 runs (8 atoms): 11 s (288 k-points, 7 steps) and 12 s (600 k-points, 4 steps) on 16 vCPUs (AMD EPYC).", "r²SCAN single point with band energies (8 atoms, 288 k-points, bands at 270 k-points): 31 s on 16 vCPUs (Intel Xeon).", "r²SCAN single point with density of states (8 atoms, 144 k-points, 1,152-point k-mesh for the density of states): 15 s on 16 vCPUs (Intel Xeon).", "r²SCAN+SOC single point with density of states (8 atoms, 144 k-points, 1,152-point k-mesh for the density of states): 28 s on 16 vCPUs (Intel Xeon).", "Together these used 68 vCPU-minutes."]}}